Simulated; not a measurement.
{"series": "Dopants on 6.25% of the Ga sites of α-Ga₂O₃ (2.6×10²¹ cm⁻³)", "what_changes": "the dopant", "about": "These values are gathered from the members' own records, and the series may have further members that aren't given here. A pair of members is compared in the methods that have both. The methods disagree on it if two put it in opposite orders, each by more than any stated margin, and it's otherwise too close to tell if one is within that margin. Signs are counted likewise. A percentage is null where the mean size is within the margin. Agreement between methods doesn't show that they're right.", "quantities": [{"quantity": "free electrons for each dopant, with holes negative", "methods_and_checks": ["Plane-wave PAW calculations in VASP 6.6.1 (our patched build) of ordered supercells with the undoped lattice, on r²SCAN's structures (with rVV10 in a layered host), with no spin–orbit coupling. Our own script unfolds their bands onto the host's."]}, {"quantity": "the gap between the cell's own filled and empty bands, at the undoped lattice, in eV", "methods_and_checks": ["Plane-wave PAW calculations in VASP 6.6.1 (our patched build) of ordered supercells with the undoped lattice, on r²SCAN's structures (with rVV10 in a layered host), with no spin–orbit coupling. Our own script unfolds their bands onto the host's. It's over the k-points that were run, and counts the dopant's own bands. It's negative where they overlap, and isn't given where the carriers are clearly free or a band is partly filled. "], "agreement": {"margin": 0.01, "all methods": {"on_each_pair's_order": {"agree": 20, "disagree": 1}}, "TASK against HSE06": {"on_each_pair's_order": {"agree": 20, "disagree": 1}, "mean_difference": -0.283, "mean_absolute_difference_as_percent_of_the_mean_size": 11.7}, "LAK against HSE06": {"on_each_pair's_order": {"agree": 20, "disagree": 1}, "mean_difference": -0.801, "mean_absolute_difference_as_percent_of_the_mean_size": 33.3}, "r²SCAN against HSE06": {"on_each_pair's_order": {"agree": 14, "disagree": 1}, "mean_difference": -1.12, "mean_absolute_difference_as_percent_of_the_mean_size": 41.6}}}, {"quantity": "the change in the gap between the host's band edges, at the undoped lattice, in eV", "methods_and_checks": ["Plane-wave PAW calculations in VASP 6.6.1 (our patched build) of ordered supercells with the undoped lattice, on r²SCAN's structures (with rVV10 in a layered host), with no spin–orbit coupling. Our own script unfolds their bands onto the host's. None of these functionals has the carriers' dynamical screening, which narrows a real doped crystal's gap, and only the hybrid has part of their exchange. The gap's narrowing by carriers missed our check: for Si in β-Ga₂O₃ and Zn in GaAs, HSE06 gave only about 12% of that inferred from measurements, and the meta-GGAs about 5%. For 11 isovalent dopants in tetrahedral hosts and In₂O₃, HSE06's change of gap, with the lattice free, always had the measured sign, and a median error of 0.02 eV, or 18% (15 to 34% in the meta-GGAs). It missed our check on the differences between one host's dopants. The array's shape matters. For 147 dopants in two shapes of cell, scaled to one concentration, r²SCAN's change of gap differed by a median of 0.012 eV (28% of it), and for one in ten by over 0.04 eV, or more than its own size. The edges are the host's own, at 0.45 of the way from Γ to X and at Γ, and each is the mean of any states that the dopant splits, at one k-point of the cell. Its own states, a split-off one or another valley may lie further into the gap."], "agreement": {"margin": 0.01, "all methods": {"on_each_pair's_order": {"agree": 66, "disagree": 5, "too_close_to_tell": 6}}, "HSE06 against LAK": {"on_each_pair's_order": {"agree": 55, "disagree": 5, "too_close_to_tell": 6}, "mean_difference": -0.0926, "mean_absolute_difference_as_percent_of_the_mean_size": 46.4}, "r²SCAN against LAK": {"on_each_pair's_order": {"agree": 63, "disagree": 0, "too_close_to_tell": 3}, "mean_difference": -0.00233, "mean_absolute_difference_as_percent_of_the_mean_size": 2.9}, "TASK against LAK": {"on_each_pair's_order": {"agree": 59, "disagree": 2, "too_close_to_tell": 5}, "mean_difference": -0.0254, "mean_absolute_difference_as_percent_of_the_mean_size": 13.9}}}, {"quantity": "the change in the gap once the lattice is free, in eV", "methods_and_checks": ["Plane-wave PAW calculations in VASP 6.6.1 (our patched build) of ordered supercells with the undoped lattice, on r²SCAN's structures (with rVV10 in a layered host), with no spin–orbit coupling. Our own script unfolds their bands onto the host's. None of these functionals has the carriers' dynamical screening, which narrows a real doped crystal's gap, and only the hybrid has part of their exchange. The gap's narrowing by carriers missed our check: for Si in β-Ga₂O₃ and Zn in GaAs, HSE06 gave only about 12% of that inferred from measurements, and the meta-GGAs about 5%. For 11 isovalent dopants in tetrahedral hosts and In₂O₃, HSE06's change of gap, with the lattice free, always had the measured sign, and a median error of 0.02 eV, or 18% (15 to 34% in the meta-GGAs). It missed our check on the differences between one host's dopants. The array's shape matters. For 147 dopants in two shapes of cell, scaled to one concentration, r²SCAN's change of gap differed by a median of 0.012 eV (28% of it), and for one in ten by over 0.04 eV, or more than its own size. The edges are the host's own, at 0.45 of the way from Γ to X and at Γ, and each is the mean of any states that the dopant splits, at one k-point of the cell. Its own states, a split-off one or another valley may lie further into the gap. To that is added the undoped host's change of gap, in r²SCAN, under the strain that would free the doped cell."], "agreement": {"margin": 0.01, "all methods": {"on_each_pair's_order": {"agree": 59, "disagree": 3, "too_close_to_tell": 3}}, "HSE06 against LAK": {"on_each_pair's_order": {"agree": 50, "disagree": 3, "too_close_to_tell": 2}, "mean_difference": -0.101, "mean_absolute_difference_as_percent_of_the_mean_size": 60.8}, "r²SCAN against LAK": {"on_each_pair's_order": {"agree": 53, "disagree": 0, "too_close_to_tell": 2}, "mean_difference": -0.00255, "mean_absolute_difference_as_percent_of_the_mean_size": 3.7}, "TASK against LAK": {"on_each_pair's_order": {"agree": 54, "disagree": 0, "too_close_to_tell": 1}, "mean_difference": -0.0276, "mean_absolute_difference_as_percent_of_the_mean_size": 18.1}}}, {"quantity": "the lattice's mean linear strain over the dopants' density, in Å³", "methods_and_checks": [{"for": ["Al", "Si", "Ge", "Zr", "Mo", "In", "Sn", "Sb", "Hf", "W"], "about": "r²SCAN in VASP 6.6.1 (our patched build): the stress of an ordered supercell, relaxed at the undoped lattice, over the host's stiffness. Against measured lattices, for 17 dopants in Si, Ge, diamond, GaAs, GaSb and two oxides, the median error in the strain over the dopants' density was 0.25 Å³, or 9%, with every sign right, which passed our check. In those oxides, Nb's in SrTiO₃ was 1% too large, and Sn's in In₂O₃ 37% too small. It has no layered host."}, {"for": ["Nb", "Ce", "Ta"], "about": "r²SCAN in VASP 6.6.1 (our patched build): the stress of an ordered supercell, relaxed at the undoped lattice, over the host's stiffness. Against measured lattices, for 17 dopants in Si, Ge, diamond, GaAs, GaSb and two oxides, the median error in the strain over the dopants' density was 0.25 Å³, or 9%, with every sign right, which passed our check. In those oxides, Nb's in SrTiO₃ was 1% too large, and Sn's in In₂O₃ 37% too small. It has no layered host. "}]}, {"quantity": "the scattering potential for electrons, in eV Å³", "methods_and_checks": ["Plane-wave PAW calculations in VASP 6.6.1 (our patched build) of ordered supercells with the undoped lattice, on r²SCAN's structures (with rVV10 in a layered host), with no spin–orbit coupling. Our own script unfolds their bands onto the host's. The array folds host states near the conduction edge onto each other, and the dopant's self-consistent potential mixes them. The scattering potential is the root-mean-square matrix element between those that first become nearly level, about 1.91 eV from the edge and 0.86 Å⁻¹ apart, times the cell's volume. Where a second band is nearly level at the same wavevector, the mean includes the element with it too, which may be zero by symmetry. In the Born approximation the rate of scattering between them goes as its square. It isn't a mobility, and says nothing of scattering between other states. It's left out where the dopant mixes them strongly with further levels. It hasn't been checked against measurements."], "agreement": {"margin": 10.0, "all methods": {"on_each_pair's_order": {"agree": 20, "disagree": 0, "too_close_to_tell": 24}}, "TASK against HSE06": {"on_each_pair's_order": {"agree": 17, "disagree": 0, "too_close_to_tell": 19}, "mean_difference": 2.56, "mean_absolute_difference_as_percent_of_the_mean_size": 7.6}, "LAK against HSE06": {"on_each_pair's_order": {"agree": 15, "disagree": 0, "too_close_to_tell": 13}, "mean_difference": -5.25, "mean_absolute_difference_as_percent_of_the_mean_size": 14.1}, "r²SCAN against HSE06": {"on_each_pair's_order": {"agree": 11, "disagree": 0, "too_close_to_tell": 10}, "mean_difference": -5.71, "mean_absolute_difference_as_percent_of_the_mean_size": 13.2}}}, {"quantity": "the Fermi level's depth into the conduction band, in eV", "methods_and_checks": ["Plane-wave PAW calculations in VASP 6.6.1 (our patched build) of ordered supercells with the undoped lattice, on r²SCAN's structures (with rVV10 in a layered host), with no spin–orbit coupling. Our own script unfolds their bands onto the host's. The rise of the absorption edge, or of the Fermi level over the valence edge, missed our check: for 10 donors in oxides and GaN, HSE06's was always above the measured one, by a median of 0.24 eV, or 82%, and the meta-GGAs' by 0.23 to 0.29 eV. It had the right order in 39 of the 41 pairs of one lab's samples that differ by over 0.05 eV. Between two shapes of cell, for 120 donors and acceptors in r²SCAN, the dopant's effect on the Fermi level differed by a median of 0.006 eV (2% of its depth), and for one in ten by over 0.04 eV (9%). Its effect on the mass differed by under 4% of the mass for nine in ten."], "agreement": {"margin": 0.03, "all methods": {"on_each_pair's_order": {"agree": 17, "disagree": 1, "too_close_to_tell": 3}}, "TASK against r²SCAN": {"on_each_pair's_order": {"agree": 18, "disagree": 0, "too_close_to_tell": 3}, "mean_difference": -0.158, "mean_absolute_difference_as_percent_of_the_mean_size": 11.2}, "HSE06 against r²SCAN": {"on_each_pair's_order": {"agree": 14, "disagree": 0, "too_close_to_tell": 1}, "mean_difference": 0.0175, "mean_absolute_difference_as_percent_of_the_mean_size": 11.1}, "LAK against r²SCAN": {"on_each_pair's_order": {"agree": 13, "disagree": 0, "too_close_to_tell": 2}, "mean_difference": -0.0965, "mean_absolute_difference_as_percent_of_the_mean_size": 7.0}}}, {"quantity": "the electrons' optical mass, in free electron masses", "methods_and_checks": ["Plane-wave PAW calculations in VASP 6.6.1 (our patched build) of ordered supercells with the undoped lattice, on r²SCAN's structures (with rVV10 in a layered host), with no spin–orbit coupling. Our own script unfolds their bands onto the host's. The masses missed our check against measured plasma energies: for 10 pairs of host and dopant, HSE06's median error was 32%, and the meta-GGAs' 19 to 34%. In HSE06, Mo in In₂O₃ got no mass, and counts as a miss. P in Ge was within 1%, Sn in In₂O₃ about 10% too light, C in GaAs 45% too heavy, and Nb in SrTiO₃ 65% too light. Two labs' masses for Al in ZnO themselves differ by a factor of 1.8. Between two shapes of cell, for 120 donors and acceptors in r²SCAN, the dopant's effect on the Fermi level differed by a median of 0.006 eV (2% of its depth), and for one in ten by over 0.04 eV (9%). Its effect on the mass differed by under 4% of the mass for nine in ten."], "agreement": {"margin": 0.05, "all methods": {"on_each_pair's_order": {"agree": 4, "disagree": 0, "too_close_to_tell": 6}}, "HSE06 against r²SCAN": {"on_each_pair's_order": {"agree": 4, "disagree": 0, "too_close_to_tell": 6}, "mean_difference": -0.0756, "mean_absolute_difference_as_percent_of_the_mean_size": 12.5}, "TASK against r²SCAN": {"on_each_pair's_order": {"agree": 0, "disagree": 0, "too_close_to_tell": 6}, "mean_difference": 0.00575, "mean_absolute_difference_as_percent_of_the_mean_size": 1.0}, "LAK against r²SCAN": {"on_each_pair's_order": {"agree": 0, "disagree": 0, "too_close_to_tell": 6}, "mean_difference": -0.003, "mean_absolute_difference_as_percent_of_the_mean_size": 1.0}}}, {"quantity": "the electrons' optical mass over that of the undoped host's rigid bands with as many, less one, in %", "methods_and_checks": ["Plane-wave PAW calculations in VASP 6.6.1 (our patched build) of ordered supercells with the undoped lattice, on r²SCAN's structures (with rVV10 in a layered host), with no spin–orbit coupling. Our own script unfolds their bands onto the host's. Between two shapes of cell, for 120 donors and acceptors in r²SCAN, the dopant's effect on the Fermi level differed by a median of 0.006 eV (2% of its depth), and for one in ten by over 0.04 eV (9%). Its effect on the mass differed by under 4% of the mass for nine in ten."], "agreement": {"margin": 8.0, "all methods": {"on_each_pair's_order": {"agree": 4, "disagree": 0, "too_close_to_tell": 6}}, "HSE06 against r²SCAN": {"on_each_pair's_order": {"agree": 4, "disagree": 0, "too_close_to_tell": 6}, "mean_difference": -9.6, "mean_absolute_difference_as_percent_of_the_mean_size": 76.2}, "TASK against r²SCAN": {"on_each_pair's_order": {"agree": 0, "disagree": 0, "too_close_to_tell": 6}, "mean_difference": 0.5, "mean_absolute_difference_as_percent_of_the_mean_size": null}, "LAK against r²SCAN": {"on_each_pair's_order": {"agree": 0, "disagree": 0, "too_close_to_tell": 6}, "mean_difference": 0.0, "mean_absolute_difference_as_percent_of_the_mean_size": null}}}]}